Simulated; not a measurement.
{"formula": "TlEuI3", "space_group": "Cmcm", "property": "electric field gradients and quadrupole couplings", "method": {"name": "r²SCAN+rVV10", "program": "dft", "known_error": "In our tests on 74 crystals, none a known magnet or with a U, 83 quadrupole couplings lay typically 10% from the measured ones, but small ones can be far off, and in four salts with nearly degenerate d orbitals Fe's Mössbauer splittings were mostly 1.6 to 3 times too large."}, "notes": ["The gradients are for atoms at rest. Vzz is the tensor's principal value of largest size. A coupling is the size of eQVzz/h, for the isotope's tabulated quadrupole moment Q (Stone, IAEA, INDC(NDS)-0833, 2021). A site's number counts its element's sites in the structure's order.", "Spin–orbit coupling is left out, which can move the gradients at and beside Tl, Eu and I. In our tests it moved some heavy elements' by next to nothing, and Bi's in Bi₂Se₃ by over half.", "We haven't compared a gradient at Eu with measurement, so the known error doesn't cover it.", "We haven't compared a gradient at Tl with measurement, so the known error doesn't cover it.", "The gradients are those of the magnetic state, whose order, uneven filling of the orbitals or slight distortion can give a site a gradient or an asymmetry that the structure's symmetry forbids. Where it makes a site's atoms differ, the largest is given. An NQR line leaves out the hyperfine field of that order, which would split it.", "The remaining notes are on the crystal's structure and ground state.", "r²SCAN can make the volume of a compound of divalent Eu 5% too small.", "r²SCAN puts europium's filled 4f states too high, so the real gap may be much wider than r²SCAN's.", "The ground state's two gaps alone don't show whether spin–orbit coupling has inverted the bands.", "With spin–orbit coupling a gap in r²SCAN+rVV10 is usually too narrow, unless the bands are inverted, so it needn't be nearer the real one than the gap without.", "r²SCAN+rVV10 can choose the wrong magnetic order, or give one to a crystal that really has none."], "caution": "The crystal's structure or ground state is in some doubt; see the notes after the results.", "values": {"sites": {"Tl": {"Vzz_1e21_V_per_m2": 6.07, "asymmetry": 0.38}, "Eu": {"Vzz_1e21_V_per_m2": 1.93, "asymmetry": 0.32, "isotope": "151Eu", "quadrupole_coupling_size_MHz": 42.1, "highest_NQR_line_MHz": 12.4}, "I1": {"Vzz_1e21_V_per_m2": -5.82, "asymmetry": 0.01, "Vzz_axis": "along a", "isotope": "127I", "quadrupole_coupling_size_MHz": 96.9, "highest_NQR_line_MHz": 29.1}, "I2": {"Vzz_1e21_V_per_m2": -9.91, "asymmetry": 0.04, "Vzz_axis": "at 75° to its shortest bond (to Eu)", "isotope": "127I", "quadrupole_coupling_size_MHz": 165, "highest_NQR_line_MHz": 49.4}}}, "structure": {"cell": {"a": 4.643, "b": 15.025, "c": 11.804}, "sites": [["Tl", "4c", 0, 0.2499, 0.25], ["Eu", "4a", 0, 0, 0], ["I", "4c", 0, 0.919, 0.25], ["I", "8f", 0, 0.3578, 0.5593]], "relaxed_in": "r²SCAN+rVV10", "starting_structure": "a calculated one, made by putting other elements into a structure from the Materials Project or the Crystallography Open Database and relaxing it with the learned potential PET-OMat"}, "ground_state": {"method": "r²SCAN+rVV10", "program": "dft", "energy_above_hull_meV_per_atom": 0, "magnetic_order": "ferromagnetic", "kind_of_order_is_decided_in_this_method": false}, "notes_on_the_results": {"notes": ["By Löwdin's projections, I1's p orbital along the axis of Vzz holds 1.79 electrons, and the two across it 1.75 each on average; I2's p orbital along the axis of Vzz holds 1.83 electrons, and the two across it 1.74 each on average. These counts move charge from anions to cations, so they compare only between sites with like neighbours, and to about 0.03 electron. In our tests an imbalance of under 0.2 electron followed the gradient poorly.", "The remaining notes are on the crystal's structure and ground state.", "The magnetic order is undecided, since the lowest states are too close to rank with confidence.", "The gap depends on the order: in r²SCAN+rVV10 and on the same k-points, another state, with opposed spins and no net moment, has a gap that is 0.10 eV wider."]}, "run_times": {"this_property": ["r²SCAN+rVV10 single point with electric field gradients (10 atoms, 96 k-points, spin-polarised): 38 s on 16 vCPUs (Intel Xeon).", "r²SCAN+rVV10 single point (10 atoms, 96 k-points, spin-polarised): 37 s on 16 vCPUs (Intel Xeon).", "Together these used 20 vCPU-minutes."]}}